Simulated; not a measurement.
{"formula": "C9H23N3Si", "space_group": "P-1", "property": "refractive index and optical absorption", "method": {"name": "r²SCAN+rVV10 by independent particles, moved to HSE06's gap, without excitons, local fields, phonons or spin–orbit coupling", "program": "dft", "known_error": "In our tests on three crystals of molecules or rare-gas atoms the refractive index was 6 to 9% too high, partly because their relaxed cells are denser than the measured ones."}, "notes": ["The onsets rest on HSE06's gap, which is too narrow in such crystals, and leave out excitons, which lower a real edge and so take back much of that error, or reverse it. In our two tests, that gap lay 0.3 and 0.4 eV above the measured edge of absorption.", "Coordinates of k are in the reciprocal axes of the conventional cell.", "The remaining notes are on the crystal's structure and ground state.", "In a crystal of molecules, the gap in r²SCAN+rVV10 was typically 35 to 45% narrower than by G₀W₀ in our tests."], "structure": {"cell": {"a": 7.64, "b": 8.607, "c": 9.741, "alpha": 98.08, "beta": 111.11, "gamma": 93.84}, "sites": [["N", "2i", 0.0852, 0.4745, 0.2283], ["N", "2i", 0.1677, 0.7035, 0.1381], ["N", "2i", 0.3997, 0.6133, 0.3445], ["H", "2i", 0.0374, 0.203, 0.0232], ["H", "2i", 0.0304, 0.3101, 0.7565], ["H", "2i", 0.0169, 0.7248, 0.71], ["H", "2i", 0.1001, 0.4262, 0.9408], ["H", "2i", 0.0582, 0.9242, 0.1552], ["H", "2i", 0.1086, 0.5497, 0.6617], ["H", "2i", 0.119, 0.0682, 0.5895], ["H", "2i", 0.1878, 0.6456, 0.8521], ["H", "2i", 0.1925, 0.9014, 0.0395], ["H", "2i", 0.2046, 0.2561, 0.5706], ["H", "2i", 0.2064, 0.6049, 0.4488], ["H", "2i", 0.2413, 0.0838, 0.4682], ["H", "2i", 0.2978, 0.4228, 0.4168], ["H", "2i", 0.2891, 0.8233, 0.3614], ["H", "2i", 0.3028, 0.1074, 0.915], ["H", "2i", 0.3803, 0.463, 0.1436], ["H", "2i", 0.3712, 0.834, 0.7109], ["H", "2i", 0.3811, 0.1244, 0.2024], ["H", "2i", 0.4132, 0.3011, 0.939], ["H", "2i", 0.3943, 0.4287, 0.7478], ["H", "2i", 0.4509, 0.8468, -0.0113], ["H", "2i", 0.4931, 0.137, 0.3975], ["H", "2i", 0.4773, 0.5906, 0.6856], ["Si", "2i", 0.4597, 0.1183, 0.7345], ["C", "2i", 0.0192, 0.6126, 0.1656], ["C", "2i", 0.0648, 0.6155, 0.7474], ["C", "2i", 0.0918, 0.8386, 0.075], ["C", "2i", 0.2367, 0.1351, 0.5759], ["C", "2i", 0.2476, 0.5262, 0.3682], ["C", "2i", 0.3346, 0.7513, 0.2789], ["C", "2i", 0.4297, 0.1762, 0.9167], ["C", "2i", 0.4803, 0.5091, 0.2578], ["C", "2i", 0.4955, 0.9044, 0.71]], "relaxed_in": "r²SCAN+rVV10", "starting_structure": "a measured one from the Crystallography Open Database"}, "values": {"refractive_index_at_long_wavelengths": 1.6, "electronic_permittivity": 2.57, "refractive_index_at_589_nm": 1.62, "refractive_index_at_589_nm_by_polarisation": {"at 53° from c": 1.61, "at 43° from b": 1.62, "at 47° from c": 1.63}, "birefringence_at_long_wavelengths": 0.014, "birefringence_at_589_nm": 0.018, "abbe_number": 53, "onset_of_direct_absorption_at_1_per_μm_eV": 5.54, "onset_above_band_gap_eV": 0.2, "onset_of_direct_absorption_at_10_per_μm_eV": 6.68, "direct_absorption_at_589_nm_per_μm": 0, "efficiency_of_an_ideal_solar_cell_0.5_μm_thick_by_direct_absorption_percent": 0.0}, "ground_state": {"method": "r²SCAN+rVV10", "program": "dft", "energy_above_hull_meV_per_atom": 179, "magnetic_order": "none"}, "notes_on_the_results": {"notes": ["Every transition is moved up by 0.99 eV, which makes the least direct gap 5.50 eV, as in HSE06. The band gap in HSE06 is 5.35 eV, and without phonons nothing is absorbed between the two.", "The transition across r²SCAN+rVV10's least direct gap, at a point near k = (−0.01, 0.01, 0.11), is weak: its Kane energy 2|p|²/m is 0.15 eV, as a mean over polarisations. The first transition at that point whose mean Kane energy is 1 eV or more lies 2.05 eV higher.", "Some polarisation reaches 1 per μm at 5.50 eV, and at 6.33 eV all of them do, a spread of 0.83 eV. The first polarisation lies at 43° from c and the last at 43° from a, 82° apart.", "Up to 12 eV, the mean ε₂, smoothed by 0.1 eV, has a peak of 0.83 at 6.9 eV.", "The remaining notes are on the crystal's structure and ground state.", "Its volume ends 8% smaller than in the measured structure from which it began. The calculation leaves out thermal and zero-point expansion."]}, "run_times": {"this_property": ["HSE06 single point with band energies (72 atoms, 12 k-points, bands at 7 k-points): 29 s on 16 vCPUs (Intel Xeon).", "r²SCAN+rVV10 single point with independent-particle optics (72 atoms, 36 k-points, 233 bands, k·p interpolation between the k-points): 36 s on 16 vCPUs (AMD EPYC).", "r²SCAN+rVV10 single point with independent-particle optics (72 atoms, 36 k-points, 1 k-point for the optics, 109 empty bands): 34 s on 16 vCPUs (AMD EPYC).", "Together these used 26 vCPU-minutes."]}}